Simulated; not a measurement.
{"formula": "Zr2InAl", "space_group": "P4/mmm", "property": "relaxed structure and formation energy", "method": {"name": "r²SCAN", "program": "dft", "known_error": "On alloys and other crystals with few anions or none in our tests, it missed measured formation enthalpies by 0.05 eV per atom and volumes by 1.5% on average. Its competing phases and elements may have used any of our builds. Put on one zero, their energies agreed within 0.13 meV per atom in nine of ten, but about one magnetic run in fifty ended in another state."}, "notes": ["A learned potential took the relaxation's first steps, and DFT finished it. No distortion of lower symmetry was looked for, except any that an order of spins or orbitals brings, so the crystal may be unstable against one.", "The hull is built from a list of measured and predicted phases of these elements, in the same method. Most of those were relaxed by a learned potential and then loosely by DFT, which in a few left the potential's cell as it was.", "In our tests the cohesive energies of 22 transition metals missed by 0.4 eV per atom on average, and a compound carries its elements' errors in proportion.", "The states at the Fermi level are averaged over about 0.1 eV.", "The formation energy is relative to ω-Zr (lower in r²SCAN than its usual form), tetragonal In and fcc Al.", "Our list of phases has no other structure of this formula, so none was compared."], "structure": {"cell": {"a": 3.073, "c": 8.714}, "sites": [["Zr", "2g", 0, 0, 0.2691], ["In", "1c", 0.5, 0.5, 0], ["Al", "1d", 0.5, 0.5, 0.5]], "relaxed_in": "r²SCAN", "before_relaxation": {"source": "a calculated one from the Alexandria database", "space_group": "P4/mmm", "cell": {"a": 3.081, "c": 8.755}, "sites": [["Zr", "2g", 0, 0, 0.2707], ["In", "1c", 0.5, 0.5, 0], ["Al", "1d", 0.5, 0.5, 0.5]]}}, "values": {"formation_energy_eV_per_atom": -0.47, "energy_above_hull_meV_per_atom": 19, "cohesive_energy_eV_per_atom": 4.81, "band_gap_eV": 0.0, "states_at_fermi_level_per_eV_per_atom": 0.67, "unenhanced_sommerfeld_coefficient_mJ_per_K2_per_mol_of_atoms": 1.58, "density_g_per_cm3": 6.54, "volume_Å3_per_atom": 20.57, "magnetic_order": "none", "dimensions_of_bonding": 3, "is_polar": false, "nearest_neighbours_Å": {"Zr–Al": 2.96, "In–In": 3.07}, "neighbours": {"Zr": "4 Al at 2.96 Å, 4 Zr at 3.07 Å and 4 In at 3.20 Å [cuboctahedron]", "In": "4 In at 3.07 Å and 8 Zr at 3.20 Å [cuboctahedron]", "Al": "8 Zr at 2.96 Å and 4 Al at 3.07 Å [cuboctahedron]"}, "lowest_mixture_of_other_formulas": [{"formula": "ZrIn", "space_group": "P4/mmm", "share_of_atoms": 0.5, "formation_energy_eV_per_atom": -0.434, "structure_is_from": "the Materials Project"}, {"formula": "Zr6Al7", "space_group": "R-3m", "share_of_atoms": 0.325, "formation_energy_eV_per_atom": -0.558, "structure_is_by_analogy": true}, {"formula": "Zr4Al3", "space_group": "P6/mmm", "share_of_atoms": 0.175, "formation_energy_eV_per_atom": -0.512, "structure_is_from": "the Materials Project"}], "energy_above_that_mixture_meV_per_atom": 19}, "notes_on_the_results": {"notes": ["The relaxed crystal is itself among the listed phases, one from Alexandria.", "No lower state came from starting with parallel or opposed spins. The first, coarse run had moments, which died in the relaxation."]}, "run_times": {"relaxation_and_ground_state": ["The learned potential PET-MAD, first guess at the structure, which DFT may not use (4 atoms): 14 s on 4 vCPUs (AMD EPYC).", "r²SCAN single point, 16 runs: from 5 s (4 atoms, 392 k-points, light settings) to 11 s (8 atoms, 196 k-points, spin-polarised, light settings) on 4 vCPUs (AMD EPYC), summing to 2.2 min.", "r²SCAN relaxation, 2 runs (4 atoms, 432 k-points, spin-polarised, 4 steps): 13 to 14 s each on 4 vCPUs (AMD EPYC).", "r²SCAN relaxation (4 atoms, 2,560 k-points, 5 steps): 10 s on 16 vCPUs (AMD EPYC).", "r²SCAN single point with band energies (4 atoms, 486 k-points, bands at 247 k-points): 9 s on 4 vCPUs (AMD EPYC).", "Together these used 15 vCPU-minutes."]}}